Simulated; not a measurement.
{"formula": "LiZnPO4", "space_group": "Cc", "property": "cell", "units": {"volume": "Å³ per atom", "a": "Å", "b": "Å", "c": "Å", "β": "degrees"}, "notes": ["A calculated cell leaves out zero-point and thermal expansion, unless its method names them.", "The starting structure is a measured one from the Crystallography Open Database, with 112 atoms in the primitive cell.", "A method without structure_from relaxed the crystal itself. Its time sums all of its runs on this crystal, with any search of magnetic orders. A method with structure_from starts from that ground state, whose runs its time leaves out, and so does one with relaxed_again_from, which then relaxes the crystal by its own method. Runs on elements and free atoms, which many crystals share, are mostly left out too. Machines differ, so like runs' times can differ severalfold. K-points are counted before symmetry."], "calculated": {"the local density approximation": [{"method": "LDA", "program": "dft", "values": {"volume": 11.43, "a": 17.015, "b": 9.587, "c": 16.834, "β": 111.18}, "vCPU_hours": 2.4, "longest_run": "LDA single point with band energies (112 atoms, 15 k-points, bands at 41 k-points): 2.5 min on 16 vCPUs (Intel Xeon)"}], "GGAs": [{"method": "BLYP", "program": "dft", "values": {"volume": 12.81, "a": 17.635, "b": 9.955, "c": 17.511, "β": 111.06}, "vCPU_hours": 2.0, "longest_run": "BLYP single point (112 atoms, 30 k-points): 2.1 min on 16 vCPUs (Intel Xeon)"}, {"method": "PBE", "program": "dft", "values": {"volume": 12.51, "a": 17.487, "b": 9.881, "c": 17.378, "β": 111.01}, "vCPU_hours": 1.7, "longest_run": "PBE single point with band energies (112 atoms, 9 k-points, bands at 32 k-points): 1.9 min on 16 vCPUs (Intel Xeon)"}, {"method": "PBEsol", "program": "dft", "values": {"volume": 12.03, "a": 17.267, "b": 9.754, "c": 17.144, "β": 111.02}, "vCPU_hours": 1.9, "longest_run": "PBEsol single point with band energies (112 atoms, 15 k-points, bands at 33 k-points): 2.7 min on 16 vCPUs (Intel Xeon)"}, {"method": "revPBE", "program": "dft", "values": {"volume": 12.97, "a": 17.682, "b": 10.001, "c": 17.592, "β": 110.94}, "vCPU_hours": 2.3, "longest_run": "revPBE relaxation (112 atoms, 15 k-points, 7 steps): 2.5 min on 16 vCPUs (Intel Xeon)"}, {"method": "RPBE", "program": "dft", "values": {"volume": 13.07, "a": 17.731, "b": 10.027, "c": 17.635, "β": 110.95}, "vCPU_hours": 1.5, "longest_run": "RPBE relaxation (112 atoms, 15 k-points, 6 steps): 88 s on 16 vCPUs (Intel Xeon)"}], "GGAs with dispersion forces": [{"method": "PBE+D3", "program": "dft", "values": {"volume": 11.99, "a": 17.312, "b": 9.749, "c": 17.077, "β": 111.25}, "vCPU_hours": 1.5, "longest_run": "PBE+D3 single point with band energies (112 atoms, 15 k-points, bands at 33 k-points): 85 s on 16 vCPUs (AMD EPYC)"}, {"method": "revPBE+D3", "program": "dft", "values": {"volume": 11.9, "a": 17.325, "b": 9.734, "c": 16.975, "β": 111.37}, "vCPU_hours": 2.1, "longest_run": "revPBE+D3 single point (112 atoms, 15 k-points, spin-polarised): 2.1 min on 16 vCPUs (Intel Xeon)"}], "meta-GGAs": [{"method": "r²SCAN", "program": "dft", "values": {"volume": 11.95, "a": 17.239, "b": 9.734, "c": 17.083, "β": 111.02}, "vCPU_hours": 2.6, "longest_run": "r²SCAN single point with band energies (112 atoms, 15 k-points, bands at 33 k-points): 2.8 min on 16 vCPUs (Intel Xeon)"}, {"method": "r²SCAN+D3", "program": "dft", "values": {"volume": 11.71, "a": 17.161, "b": 9.676, "c": 16.943, "β": 111.14}, "vCPU_hours": 2.7, "longest_run": "r²SCAN+D3 single point with band energies (112 atoms, 15 k-points, bands at 21 k-points): 3.4 min on 16 vCPUs (Intel Xeon)"}, {"method": "r²SCAN+D4", "program": "dft", "values": {"volume": 11.76, "a": 17.171, "b": 9.687, "c": 16.977, "β": 111.11}, "vCPU_hours": 3.3, "longest_run": "r²SCAN+D4 single point with band energies (112 atoms, 15 k-points, bands at 33 k-points): 5.8 min on 16 vCPUs (Intel Xeon)"}, {"method": "r²SCAN+rVV10", "program": "dft", "values": {"volume": 11.73, "a": 17.171, "b": 9.682, "c": 16.95, "β": 111.13}, "vCPU_hours": 2.7, "longest_run": "r²SCAN+rVV10 single point (112 atoms, 32 k-points): 2.8 min on 16 vCPUs (Intel Xeon)"}], "hybrid functionals": [{"method": "B3LYP", "program": "dft", "values": {"volume": 12.38, "a": 17.442, "b": 9.841, "c": 17.307, "β": 111.07}, "vCPU_hours": 4.7, "longest_run": "B3LYP relaxation (112 atoms, 3 k-points, 5 steps): 2.5 min on 32 vCPUs (Intel Xeon)"}, {"method": "HSE06", "program": "dft", "values": {"volume": 12.16, "a": 17.319, "b": 9.785, "c": 17.212, "β": 111}, "vCPU_hours": 4.8, "longest_run": "r²SCAN relaxation (112 atoms, 15 k-points, 4 steps): 2.3 min on 16 vCPUs (Intel Xeon)"}, {"method": "HSE06+D3", "program": "dft", "values": {"volume": 11.64, "a": 17.14, "b": 9.652, "c": 16.914, "β": 111.23}, "vCPU_hours": 5.6, "longest_run": "HSE06+D3 relaxation (112 atoms, 3 k-points, 5 steps): 4.0 min on 32 vCPUs (Intel Xeon)"}, {"method": "HSEsol", "program": "dft", "values": {"volume": 11.82, "a": 17.163, "b": 9.696, "c": 17.041, "β": 111}, "vCPU_hours": 17, "longest_run": "HSEsol relaxation (112 atoms, 3 k-points, 6 steps): 21 min on 32 vCPUs (AMD EPYC)"}, {"method": "PBE0", "program": "dft", "values": {"volume": 12.14, "a": 17.313, "b": 9.781, "c": 17.205, "β": 111}, "vCPU_hours": 5.3, "longest_run": "r²SCAN single point with band energies (112 atoms, 15 k-points, bands at 33 k-points): 4.5 min on 16 vCPUs (Intel Xeon)"}, {"method": "r²SCAN0", "program": "dft", "values": {"volume": 11.8, "a": 17.166, "b": 9.692, "c": 17.017, "β": 111.01}, "vCPU_hours": 5.3, "longest_run": "r²SCAN0 relaxation (112 atoms, 3 k-points, 5 steps): 3.0 min on 32 vCPUs (AMD EPYC)"}, {"method": "r²SCANh", "program": "dft", "values": {"volume": 11.88, "a": 17.208, "b": 9.717, "c": 17.056, "β": 111.02}, "vCPU_hours": 4.6, "longest_run": "r²SCAN single point with band energies (112 atoms, 15 k-points, bands at 33 k-points): 4.2 min on 16 vCPUs (Intel Xeon)"}]}}